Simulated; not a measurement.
{"formula": "Pd12Cu6Ga", "space_group": "R-3", "property": "Bader charges", "method": {"name": "r²SCAN, with Bader's analysis of the density", "program": "our DFT code", "known_error": "In our tests on over 100 crystals, our DFT code's and VASP's mean charges of an element differed by 0.01 e in the median, and by about 0.3 e at most, in perchlorates, where our DFT code's match a calculation with all the electrons."}, "notes": ["A Bader charge is not an oxidation state: in a salt it's usually smaller, and in an alloy it also counts how the atoms share the space.", "Our own script averages the atoms' charges, and gives any maximum of the density on a bond between two like atoms of a non-metal or metalloid to those atoms.", "Electrons between the atoms, as in an electride, count as an atom's unless the density has a maximum there."], "structure": {"cell": {"a": 11.741, "c": 6.624}, "sites": [["Pd", "18f", 0.0149, 0.1415, 0.666], ["Pd", "18f", 0.0682, 0.5605, 0.6708], ["Cu", "18f", 0.0347, 0.2813, 0.3318], ["Ga", "3a", 0, 0, 0]], "relaxed_in": "r²SCAN", "starting_structure": "a calculated one from the Alexandria database"}, "values": {"mean_charges_e": {"Pd": -0.19, "Cu": 0.25, "Ga": 0.72}, "mean_basin_volumes_Å3": {"Pd": 15.3, "Cu": 11.4, "Ga": 11.5}}, "ground_state": {"method": "r²SCAN", "program": "our DFT code", "energy_above_hull_meV_per_atom": 33, "magnetic_order": "none"}, "run_times": {"this_property": ["Our DFT code, r²SCAN single point with Bader charges (19 atoms, 392 k-points): 41 s on 16 vCPUs (Intel Xeon)."]}}